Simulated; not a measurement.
{"material": "amorphous SiO₂/largely crystalline HfO₂ with an oxide layer of 75% Zr and 25% Lu", "family": "dipole layers between amorphous silica and largely crystalline hafnia", "design": {"dopant": "Zr", "codopant": "Lu", "share": 25}, "added_cations_1e14_per_cm2": {"Lu": 1.81, "Zr": 5.44}, "method": "Learned potentials made this structure. NEP89 quenched the two films, and PET-MAD relaxed them, and then, with every mass set to 25 u, melted the middle of the stack at 5000 K, held it at 3200 K for 4.5 ps, cooled it to 1400 K in 9 ps and then to 100 K, and relaxed it. r²SCAN at 500 eV (PAW, Γ point, dipole correction) then relaxed it for up to 12 steps, towards 0.12 eV/Å. Atoms tagged 0 stayed where the potentials put them, and those tagged 2 moved as one body. The undoped stacks' and crystalline oxides' values were calculated beforehand in the DFT code, with the same PAW files. A threshold shift is the vacuum step of a blank, which is the same stack with a layer of HfO₂, less this stack's.", "check_against_measurements": "This method missed its check: for six elements, differences between mean shifts were 0.32 V off, where 0.25 was allowed and predicting no change gives 0.44. That supports a large change's direction, and not its size. The other quantities are unchecked. No measured shift was compared for Lu. No measured shift was compared for Zr.", "limits": "There is no silicon channel, gate metal or fixed charge, and the layer was put at the interface by hand. The potentials have no explicit long-range electrostatics. PET-MAD's energies favour large dipoles more than r²SCAN's do, so it probably exaggerates differences between layers. The slab's free faces can set its gap. The melt's height is fixed by an assumed volume for each oxide, which the added thickness mostly repeats.", "note": "This is one small glass. Its step scatters from glass to glass by 0.6 to 1.2 V, depending on the layer, so only the mean of many is a prediction. A state's shares are as the DFT code divides it among the atoms, and another division would give other shares.", "zero_of_the_shifts": "The blank only adds HfO₂ to HfO₂, which should shift nothing, yet its vacuum step lies 0.26 ± 0.05 V from that of the stack with no layer, for an unknown cause. So the zero of these shifts is unsure by about that much, and those from the blank were mostly more negative than the measured ones. This layer's mean shift is negative from the blank and positive from the stack with no layer, so the calculation doesn't show which way it moves a threshold.", "threshold_shift_of_all_cells_V": {"mean": -0.093, "standard_error": 0.061, "cells": 127, "mean_from_the_stack_with_no_layer": 0.165}, "r2SCAN": {"vacuum_step_hafnia_less_silica_eV": -0.916, "slab_gap_eV": 4.237, "highest_filled_state_shares": {"O": 0.95, "Si": 0.0, "Hf": 0.04, "Zr": 0.0, "Lu": 0.0}, "lowest_empty_state_shares": {"O": 0.34, "Si": 0.03, "Hf": 0.02, "Zr": 0.57, "Lu": 0.04}, "threshold_shift_V": -0.1, "largest_force_left_eV_per_angstrom": 0.251, "dopants": {"Lu": {"effective_coordination_number": 5.06, "oxygen_bond_angstrom": 2.174, "share_of_its_oxygens_on_Si": 0.7, "share_of_its_oxygens_on_Hf": 0.0}, "Zr": {"effective_coordination_number": 5.18, "oxygen_bond_angstrom": 2.079, "share_of_its_oxygens_on_Si": 0.4, "share_of_its_oxygens_on_Hf": 0.44}}, "Si_O_Si_bridges": 42, "oxygens_on_one_Si": 12, "O_O_bonds": 0}, "structure_from_the_learned_potentials": {"cell_angstrom": [10.5, 10.5, 29.0], "elements": "O Si O O O Si Si Si Si O O Si O O O O Si O O O O O O Si O Si O O O O O Si O O O O Si O O Si O O Si O Si Si O O O Si Si Si Si O Si Si O Si O O O Si Si O O O O O O O O O O Hf O O O Hf Hf Hf O O O Hf O O O O Hf Hf Hf Hf O Hf Hf O O O O O Hf Hf O O O Hf Hf Hf O O O O O O O Hf O O O O O O O Hf O O Hf Hf Hf O O Hf O O O O Hf O O O O O O Hf O Zr O O O Lu Zr O O Zr O O O Zr O O Zr O Zr O Lu O O", "tags": "10011101111111000001100011010111011110101011100001010001110100000111000122221112212121111111212211222121222122221112111221121212211122112211221211111111111111111111111", "positions_angstrom": [[4.92, 9.476, 11.981], [4.524, 10.298, 5.702], [1.972, 4.996, 6.248], [3.676, 0.12, 9.784], [2.937, 4.815, 11.009], [5.384, 2.663, 11.062], [3.104, 3.962, 6.818], [10.347, 5.788, 11.855], [6.265, 7.602, 9.751], [1.101, 8.896, 9.896], [9.196, 6.074, 12.893], [1.544, 8.99, 11.464], [4.727, 1.442, 11.987], [7.351, 5.06, 10.614], [4.598, 0.019, 7.34], [3.506, 0.895, 5.038], [0.924, 6.164, 6.713], [7.426, 4.479, 6.095], [9.435, 8.549, 8.412], [1.223, 5.712, 12.697], [7.41, 8.14, 10.698], [1.912, 10.171, 6.643], [0.801, 6.593, 8.282], [9.848, 1.529, 6.046], [2.63, 7.888, 11.813], [8.194, 0.41, 13.658], [3.828, 8.836, 5.477], [10.286, 4.453, 10.983], [4.62, 3.964, 6.151], [1.532, 0.628, 15.212], [4.267, 2.85, 9.928], [0.103, 7.725, 9.267], [3.237, 8.404, 7.996], [9.468, 2.276, 10.081], [6.777, 2.103, 10.449], [3.718, 5.802, 13.408], [3.98, 0.112, 11.358], [7.57, 10.186, 7.295], [5.527, 4.015, 11.967], [2.565, 8.672, 6.522], [0.325, 9.338, 12.473], [9.697, 3.078, 6.452], [0.274, 2.962, 10.73], [5.244, 6.56, 10.637], [6.12, 5.51, 11.606], [2.15, 1.126, 5.921], [9.974, 0.565, 7.359], [9.91, 5.659, 6.329], [6.497, 2.114, 6.682], [2.991, 3.842, 9.726], [7.138, 0.727, 6.111], [8.237, 1.374, 10.581], [8.919, 4.444, 6.8], [8.658, 4.427, 8.419], [4.135, 9.626, 8.624], [7.284, 5.101, 8.986], [5.412, 8.82, 9.178], [2.622, 4.9, 12.625], [6.092, 4.233, 8.297], [2.421, 10.447, 11.898], [2.488, 2.455, 6.817], [8.942, 10.105, 8.177], [6.124, 3.7, 6.754], [1.508, 7.546, 6.039], [8.492, 1.073, 5.266], [6.94, 6.647, 8.596], [8.436, 0.088, 9.642], [10.172, 6.996, 10.681], [3.309, 4.565, 8.283], [6.03, 0.002, 5.166], [0.724, 1.404, 5.189], [1.584, 2.992, 9.744], [3.583, 2.743, 22.144], [5.334, 3.859, 22.425], [0.087, 5.27, 21.943], [5.327, 5.23, 23.894], [1.864, 9.389, 20.204], [7.025, 0.336, 19.898], [7.112, 5.484, 19.815], [7.086, 1.276, 23.534], [7.084, 0.02, 21.953], [8.886, 1.408, 19.808], [1.832, 10.48, 23.906], [5.329, 3.011, 18.38], [7.081, 7.994, 22.136], [6.901, 1.576, 18.145], [3.769, 9.466, 18.296], [3.506, 1.46, 17.906], [1.801, 8.109, 18.55], [3.605, 0.342, 19.816], [0.06, 5.488, 19.788], [1.858, 2.944, 18.44], [3.572, 5.27, 21.943], [8.804, 2.86, 18.39], [8.837, 3.858, 22.428], [8.83, 5.233, 23.895], [8.97, 1.58, 16.734], [5.408, 4.155, 20.22], [8.839, 10.481, 23.905], [5.334, 10.481, 23.908], [5.331, 9.111, 22.435], [3.546, 5.545, 19.854], [3.58, 0.019, 21.951], [5.345, 9.4, 20.326], [0.086, 2.743, 22.146], [3.577, 6.521, 23.529], [1.834, 3.861, 22.432], [0.199, 0.353, 19.881], [0.085, 0.021, 21.947], [0.08, 7.995, 22.138], [5.337, 2.423, 23.954], [1.826, 7.674, 23.958], [8.815, 4.117, 20.271], [5.337, 6.661, 20.155], [7.14, 1.183, 14.619], [3.585, 1.274, 23.534], [7.173, 4.098, 18.28], [10.478, 9.482, 18.443], [7.048, 6.994, 18.27], [1.836, 2.423, 23.962], [5.332, 7.671, 23.956], [8.832, 6.651, 20.043], [8.794, 9.362, 16.561], [7.079, 6.524, 23.524], [0.054, 6.988, 18.236], [7.076, 5.269, 21.939], [5.34, 8.06, 18.748], [8.832, 9.111, 22.431], [0.086, 1.272, 23.535], [0.006, 4.011, 18.313], [1.933, 1.483, 20.074], [8.808, 8.145, 18.617], [7.088, 2.744, 22.141], [8.827, 7.673, 23.955], [5.13, 3.354, 16.412], [1.771, 4.146, 20.245], [1.83, 9.111, 22.432], [3.579, 7.994, 22.144], [5.447, 10.102, 16.169], [5.263, 1.471, 19.967], [1.83, 5.231, 23.905], [8.835, 2.424, 23.961], [8.744, 9.374, 20.294], [0.08, 6.525, 23.528], [2.688, 3.499, 13.404], [7.314, 0.272, 16.621], [4.029, 8.831, 14.423], [1.795, 6.637, 20.039], [9.661, 0.412, 14.34], [5.376, 10.496, 13.993], [3.374, 10.384, 16.389], [6.985, 9.514, 18.373], [2.035, 3.268, 16.437], [3.528, 3.168, 15.27], [0.58, 2.159, 12.104], [8.354, 0.982, 12.152], [6.348, 6.546, 12.847], [10.485, 0.075, 16.546], [3.577, 4.114, 18.466], [3.917, 1.254, 14.841], [4.284, 7.628, 12.924], [1.76, 9.175, 16.726], [0.907, 0.667, 13.327], [7.466, 9.458, 13.621], [8.177, 7.8, 12.512], [0.54, 1.368, 18.056], [3.601, 6.993, 18.298]]}, "structure_after_r2SCAN": {"cell_angstrom": [10.5, 10.5, 29.0], "elements": "O Si O O O Si Si Si Si O O Si O O O O Si O O O O O O Si O Si O O O O O Si O O O O Si O O Si O O Si O Si Si O O O Si Si Si Si O Si Si O Si O O O Si Si O O O O O O O O O O Hf O O O Hf Hf Hf O O O Hf O O O O Hf Hf Hf Hf O Hf Hf O O O O O Hf Hf O O O Hf Hf Hf O O O O O O O Hf O O O O O O O Hf O O Hf Hf Hf O O Hf O O O O Hf O O O O O O Hf O Zr O O O Lu Zr O O Zr O O O Zr O O Zr O Zr O Lu O O", "tags": "10011101111111000001100011010111011110101011100001010001110100000111000122221112212121111111212211222121222122221112111221121212211122112211221211111111111111111111111", "positions_angstrom": [[4.785, 9.295, 12.046], [4.524, 10.298, 5.702], [1.972, 4.996, 6.248], [3.648, 0.045, 9.816], [2.817, 4.763, 10.963], [5.276, 2.551, 10.935], [3.104, 3.962, 6.818], [10.197, 5.812, 11.757], [6.223, 7.566, 9.762], [1.098, 8.939, 9.97], [9.075, 6.122, 12.825], [1.409, 9.131, 11.586], [4.811, 1.308, 11.927], [7.286, 5.0, 10.616], [4.598, 0.019, 7.34], [3.506, 0.895, 5.038], [0.924, 6.164, 6.713], [7.426, 4.479, 6.095], [9.435, 8.549, 8.412], [1.033, 5.55, 12.63], [7.292, 8.055, 10.825], [1.912, 10.171, 6.643], [0.801, 6.593, 8.282], [9.848, 1.529, 6.046], [2.356, 7.94, 12.101], [8.212, 0.635, 13.564], [3.828, 8.836, 5.477], [10.072, 4.552, 10.782], [4.62, 3.964, 6.151], [1.511, 1.268, 15.164], [4.052, 2.722, 9.907], [0.129, 7.765, 9.278], [3.237, 8.404, 7.996], [9.253, 2.356, 9.81], [6.632, 2.057, 10.202], [3.477, 5.415, 13.517], [3.977, 0.005, 11.387], [7.57, 10.186, 7.295], [5.386, 3.911, 11.838], [2.565, 8.672, 6.522], [0.253, 9.716, 12.517], [9.697, 3.078, 6.452], [0.043, 3.07, 10.451], [5.158, 6.478, 10.537], [5.981, 5.4, 11.509], [2.15, 1.126, 5.921], [9.974, 0.565, 7.359], [9.91, 5.659, 6.329], [6.497, 2.114, 6.682], [2.86, 3.806, 9.66], [7.138, 0.727, 6.111], [8.121, 1.409, 10.452], [8.919, 4.444, 6.8], [8.658, 4.427, 8.419], [4.135, 9.626, 8.624], [7.287, 5.092, 8.988], [5.424, 8.812, 9.165], [2.366, 4.658, 12.541], [6.092, 4.233, 8.297], [2.435, 10.527, 11.948], [2.488, 2.455, 6.817], [8.942, 10.105, 8.177], [6.124, 3.7, 6.754], [1.508, 7.546, 6.039], [8.492, 1.073, 5.266], [6.978, 6.65, 8.626], [8.429, 0.044, 9.655], [10.169, 7.049, 10.662], [3.309, 4.565, 8.283], [6.03, 0.002, 5.166], [0.724, 1.404, 5.189], [1.387, 3.105, 9.511], [3.551, 3.501, 22.037], [5.301, 4.618, 22.318], [0.055, 6.028, 21.836], [5.295, 5.989, 23.787], [1.791, 10.141, 20.137], [7.001, 1.077, 19.813], [7.07, 6.227, 19.692], [7.054, 2.035, 23.428], [7.052, 0.778, 21.846], [8.872, 2.147, 19.666], [1.8, 11.239, 23.8], [5.294, 3.71, 18.277], [7.049, 8.752, 22.029], [6.85, 2.274, 18.045], [3.643, 10.173, 18.327], [3.522, 2.166, 17.883], [1.772, 8.83, 18.486], [3.572, 1.096, 19.783], [0.03, 6.199, 19.666], [1.837, 3.662, 18.278], [3.54, 6.029, 21.836], [8.747, 3.576, 18.248], [8.805, 4.617, 22.321], [8.798, 5.991, 23.788], [8.915, 2.206, 16.637], [5.365, 4.908, 20.109], [8.807, 11.239, 23.798], [5.302, 11.24, 23.801], [5.299, 9.87, 22.328], [3.524, 6.271, 19.726], [3.548, 0.777, 21.844], [5.328, 10.148, 20.217], [0.054, 3.502, 22.039], [3.545, 7.28, 23.422], [1.802, 4.619, 22.325], [0.177, 1.08, 19.76], [0.053, 0.779, 21.84], [0.048, 8.753, 22.032], [5.305, 3.182, 23.848], [1.794, 8.432, 23.851], [8.785, 4.848, 20.13], [5.306, 7.416, 20.017], [7.075, 1.36, 14.501], [3.553, 2.032, 23.428], [7.12, 4.815, 18.152], [10.443, 10.185, 18.33], [7.02, 7.717, 18.156], [1.804, 3.181, 23.855], [5.3, 8.429, 23.85], [8.795, 7.378, 19.951], [8.721, 10.012, 16.472], [7.047, 7.282, 23.417], [0.021, 7.685, 18.147], [7.044, 6.028, 21.832], [5.299, 8.812, 18.603], [8.8, 9.87, 22.324], [0.054, 2.03, 23.428], [-0.018, 4.688, 18.16], [1.892, 2.248, 19.96], [8.78, 8.861, 18.537], [7.056, 3.503, 22.034], [8.795, 8.432, 23.849], [5.13, 3.811, 16.255], [1.746, 4.885, 20.1], [1.798, 9.87, 22.325], [3.547, 8.752, 22.038], [5.335, 10.453, 16.256], [5.242, 2.228, 19.895], [1.798, 5.99, 23.798], [8.803, 3.182, 23.855], [8.74, 10.125, 20.2], [0.048, 7.284, 23.422], [2.334, 3.167, 13.171], [7.254, 0.904, 16.56], [4.333, 8.528, 14.478], [1.764, 7.367, 19.952], [9.678, 0.892, 14.216], [5.356, 10.449, 14.068], [3.314, 11.153, 16.467], [6.994, 10.23, 18.327], [2.219, 3.835, 16.236], [3.634, 3.644, 15.002], [0.338, 2.253, 11.792], [8.196, 1.199, 12.048], [6.08, 6.347, 12.844], [10.45, 0.725, 16.419], [3.562, 4.831, 18.32], [4.032, 1.572, 14.741], [4.085, 7.429, 12.997], [1.763, 9.831, 16.636], [1.021, 1.146, 13.227], [7.528, 9.651, 13.585], [7.803, 7.712, 12.734], [0.588, 2.036, 17.887], [3.561, 7.709, 18.184]]}, "run_times": ["melt and quench of 2 cells with the learned potential PET-MAD, 64 runs (167 atoms): 2,313 to 8,141 s each on 4 vCPUs (AMD EPYC, Intel Xeon).", "r²SCAN relaxation, 128 runs (167 atoms): 123 to 738 s each on 16 vCPUs (AMD EPYC, Intel Xeon).", "HSE06 single point, 4 runs (167 atoms): 659 to 696 s each on 16 vCPUs (AMD EPYC)."]}